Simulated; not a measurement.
{"conductor": "CuAl2 (θ phase)", "space_group": "I4/mcm (140)", "shape": "a free-standing (110) film with both faces ending in Al that, as cut, lies 1.35 Å above the next layer, of Al", "atoms_in_the_bare_cut's_repeat": "Al18Cu8", "cover_on_the_upper_face": "O", "nominal_thickness_nm_at_r²SCAN's_lattice": 1.84, "series": ["The (110) films of CuAl2 (θ phase) with both faces ending in Al that, as cut, lies 1.35 Å above the next layer, of Al, with O on the upper face", "Covers on the 1.84 nm (110) film of CuAl2 (θ phase) with both faces ending in Al that, as cut, lies 1.35 Å above the next layer, of Al"], "about": "The ballistic conductance counts the channels that are open along the current, with the atoms at rest. It's the most that this perfect periodic structure could pass, with ideal contacts, and isn't a resistivity: a real line conducts far less once it's longer than a mean free path, and roughness can scatter its surface's states most.", "method": "Plane-wave PAW DFT in VASP, in r²SCAN, PBEsol and RPBE, at 450 eV, with the datasets O, Al and Cu, about 13 Å of vacuum and no dipole correction. The structure is r²SCAN's, and in PBEsol and RPBE it's scaled evenly to that method's own bulk volume, without being relaxed again. The self-consistent run, which gives the work function, has a Gaussian smearing of 0.06 eV, and k-points that span 60 Å or more. In its fixed potential we took the bands and their slopes at 120 k-points in r²SCAN. Our own script then continued each level linearly across its cell of that mesh, found the chemical potential at 300 K, and averaged the number of open channels over the electrons' energies. The bulk's values are calculated likewise, along the same direction. The nominal thickness is that of a layer that holds the conductor's atoms at the bulk's mean volume for an atom. The adsorption energy is over the bare film and half of a molecule of O2, at 0 K and with no zero-point energy, so a negative one binds. 1 fΩ m² is 10⁻¹⁵ Ω m², and one quantum is 77.5 µS.", "structure_found_by": "It's a flat cut through the crystal. It keeps r²SCAN's bulk lattice along its plane, in the shortest repeat. PBEsol relaxed all its atoms, both as cut and from a shaken start with no symmetry. The shaken one ended no lower, to within 8 meV, so r²SCAN then relaxed the other. Longer repeats and other packings weren't searched, so it needn't be the lowest form, and a real film might reconstruct or break up. One O atom in each repeat was then set on the upper face at 6 places in turn, and the whole film was shaken and relaxed in PBEsol. Those ended up to 0.30 eV apart, and r²SCAN relaxed the lowest, in any symmetry that it nearly had and that cost it no energy. It did the same for the next that was over 0.02 eV higher, and this is the lower of the two. Other coverages, other orders and starts beneath the face weren't tried. The cover has one atom in each repeat of the bare film, or 4.9 per nm². It's perfectly ordered, so it changes the bands but scatters nothing. Its atoms lie 4.8 Å apart, in rows that are 4.2 Å apart and run at 0° to [001] and 61° to [1-1-1]. r²SCAN's relaxation has 0.1 eV of smearing, and k-points that span 40 Å or more. With those it also tried a start with parallel moments and one with mixed signs. No moment of 0.1 μB stayed that lowers the cell by 3 meV, so the final runs start with no spin.", "tests": "Our sums gave free electrons' exact conductance within 1% in one, two and three dimensions, but they can miscount at a node or a small gap, usually upwards, unless the mesh there is very fine. Several metals' bulk conductances are within about 1% of those that a second code, our DFT code, gave by another method, and CoSi's and CuAl2's within 3%. A finer mesh moved most tested bulks' by at most about 1%. In seven films, of Cu, Ru, Mo, NiAl, MoP, CoSi and NbAs, a cutoff of 600 eV, 5 Å more vacuum, denser k-points or a finer mesh for the bands moved r²SCAN's conductance by at most 1.1%, its excess energy by 0.4% and its work function by 0.03 eV (0.7%). ", "lab_check": "The conductance hasn't been checked against measurements. The work functions missed our check, on 24 clean faces of ten elements, in films of 1.5 nm or more, against Derry, Kern and Worth's recommended values (as arXiv:1902.07811 quotes them). On average r²SCAN's were 0.28 eV (5.9%) off, PBEsol's 0.20 eV (4.2%) and RPBE's 0.41 eV (8.7%), mostly too low, where our mark was 5%. Their changes between faces were 38 to 43% off, against a mark of 35%, though about 89% had the right sign.", "results": {"r²SCAN": {"ballistic_conductance_along": {"[001]": {"in_quanta_of_2e2_over_h_per_nm_of_width": 14.8, "per_area_of_the_cross_section_per_fOhm_m2": 0.626, "the_bulk's_per_fOhm_m2": 1.11, "over_the_bulk's": 0.562, "over_the_bare_film's": 0.762, "quanta_with_the_chemical_potential_shifted_by_eV": {"-0.2": 14.8, "-0.1": 14.7, "+0.1": 15.3, "+0.2": 15.7}, "conductivity_over_the_bulk's_if_all_states_had_one_lifetime": 0.377}, "[1-1-1]": {"in_quanta_of_2e2_over_h_per_nm_of_width": 13.6, "per_area_of_the_cross_section_per_fOhm_m2": 0.573, "the_bulk's_per_fOhm_m2": 0.955, "over_the_bulk's": 0.6, "over_the_bare_film's": 0.761, "quanta_with_the_chemical_potential_shifted_by_eV": {"-0.2": 13.7, "-0.1": 13.4, "+0.1": 13.6, "+0.2": 13.8}, "conductivity_over_the_bulk's_if_all_states_had_one_lifetime": 0.396}}, "density_of_states_at_the_chemical_potential_per_eV_and_atom_of_the_conductor": 0.318, "the_bulk's_density_of_states": 0.309, "mean_of_the_two_faces'_work_functions_eV": 4.41, "adsorption_energy_eV_per_atom": -4.41}, "PBEsol": {"lengths_scaled_by": 1.0025, "ballistic_conductance_along": {"[001]": {"in_quanta_of_2e2_over_h_per_nm_of_width": 14.9, "per_area_of_the_cross_section_per_fOhm_m2": 0.627, "the_bulk's_per_fOhm_m2": 1.14, "over_the_bulk's": 0.548, "over_the_bare_film's": 0.722, "quanta_with_the_chemical_potential_shifted_by_eV": {"-0.2": 15.3, "-0.1": 15.0, "+0.1": 15.6, "+0.2": 15.8}, "conductivity_over_the_bulk's_if_all_states_had_one_lifetime": 0.352}, "[1-1-1]": {"in_quanta_of_2e2_over_h_per_nm_of_width": 14.0, "per_area_of_the_cross_section_per_fOhm_m2": 0.587, "the_bulk's_per_fOhm_m2": 0.983, "over_the_bulk's": 0.597, "over_the_bare_film's": 0.728, "quanta_with_the_chemical_potential_shifted_by_eV": {"-0.2": 14.2, "-0.1": 13.9, "+0.1": 14.2, "+0.2": 14.2}, "conductivity_over_the_bulk's_if_all_states_had_one_lifetime": 0.39}}, "density_of_states_at_the_chemical_potential_per_eV_and_atom_of_the_conductor": 0.342, "the_bulk's_density_of_states": 0.327, "mean_of_the_two_faces'_work_functions_eV": 4.34, "adsorption_energy_eV_per_atom": -4.16}, "RPBE": {"lengths_scaled_by": 1.0202, "ballistic_conductance_along": {"[001]": {"in_quanta_of_2e2_over_h_per_nm_of_width": 14.3, "per_area_of_the_cross_section_per_fOhm_m2": 0.591, "the_bulk's_per_fOhm_m2": 1.13, "over_the_bulk's": 0.524, "over_the_bare_film's": 0.683, "quanta_with_the_chemical_potential_shifted_by_eV": {"-0.2": 15.6, "-0.1": 14.6, "+0.1": 15.3, "+0.2": 15.3}, "conductivity_over_the_bulk's_if_all_states_had_one_lifetime": 0.33}, "[1-1-1]": {"in_quanta_of_2e2_over_h_per_nm_of_width": 13.8, "per_area_of_the_cross_section_per_fOhm_m2": 0.572, "the_bulk's_per_fOhm_m2": 0.971, "over_the_bulk's": 0.589, "over_the_bare_film's": 0.711, "quanta_with_the_chemical_potential_shifted_by_eV": {"-0.2": 14.6, "-0.1": 14.0, "+0.1": 14.2, "+0.2": 14.2}, "conductivity_over_the_bulk's_if_all_states_had_one_lifetime": 0.385}}, "density_of_states_at_the_chemical_potential_per_eV_and_atom_of_the_conductor": 0.354, "the_bulk's_density_of_states": 0.335, "mean_of_the_two_faces'_work_functions_eV": 4.21, "adsorption_energy_eV_per_atom": -3.85}}, "agreement_on_the_conductance_per_area": {"[001]": {"range_across_methods_as_percent_of_their_mean": 6, "it_is": "below the bulk's in every method"}, "[1-1-1]": {"range_across_methods_as_percent_of_their_mean": 3, "it_is": "below the bulk's in every method"}}, "inside_the_film": {"about": "In r²SCAN. The shares of the conductance along [001] weigh each state by its projections on the atoms' spheres, which favour d orbitals.", "layers": 17, "spacings_of_the_top_layers_in_the_bulk_and_here_A": [[1.349, 1.539], [0.77, 0.754], [0.77, 0.889]], "the_cover": {"atoms_per_nm2": 4.9, "height_over_the_conductor's_highest_atom_A": -0.02, "bonds_within_1.25_times_its_shortest_A": {"Al": [1.79, 1.79, 1.89]}, "percent_of_the_conductance": 1.3}, "percent_of_the_conductance_by_layer_from_the_top": [["Al2", 3.7], ["Al", 1.5], ["Cu2", 12.6], ["Al", 2.8], ["Al2", 5.4], ["Al", 2.9], ["Cu2", 14.1], ["Al", 2.5], ["Al2", 5.1], ["Al", 2.4], ["Cu2", 13.3], ["Al", 2.8], ["Al2", 5.6], ["Al", 2.4], ["Cu2", 13.3], ["Al", 2.3], ["Al2", 5.8]]}, "structure_in_r²SCAN": {"repeat_A": [[4.7938, 0.0, 0.0], [2.3969, 4.2391, 0.0]], "currents'_directions": {"[001]": [1.0, 0.0, 0.0], "[1-1-1]": [0.492, -0.87, 0.0]}, "atoms_A": [["Al", 4.79, 3.503, 7.531], ["Al", -0.004, 0.775, 7.531], ["Al", 2.399, 2.139, 8.788], ["Cu", 3.594, 4.26, 9.669], ["Cu", 5.991, 4.257, 9.669], ["Al", 4.792, 2.139, 10.376], ["Al", 2.391, 3.482, 11.773], ["Al", 2.391, 0.796, 11.773], ["Al", 4.787, 2.139, 13.103], ["Cu", 5.985, 4.264, 13.882], ["Cu", 3.588, 4.254, 13.882], ["Al", 2.386, 2.139, 14.649], ["Al", 4.793, 3.488, 16.003], ["Al", -0.001, 0.79, 16.003], ["Al", 2.408, 2.139, 17.347], ["Cu", 3.603, 4.267, 18.125], ["Cu", 6.0, 4.25, 18.125], ["Al", 4.803, 2.139, 18.847], ["Al", 2.416, 3.499, 20.263], ["Al", 2.416, 0.779, 20.263], ["Al", 4.818, 2.139, 21.521], ["Cu", 6.042, 4.362, 22.41], ["Cu", 3.646, 4.155, 22.41], ["Al", 2.253, 2.139, 23.164], ["Al", 5.128, 3.744, 24.702], ["Al", 0.334, 0.534, 24.702], ["O", 1.133, 2.139, 24.683]]}, "run_times": ["r²SCAN relaxation of a bulk crystal, in VASP, 4 runs (1 to 6 atoms): 12 to 274 s each on 16 vCPUs (AMD EPYC).", "r²SCAN bands of a bulk crystal, in VASP (6 atoms): 454 s on 32 vCPUs (AMD EPYC).", "PBEsol relaxation of a bulk crystal, in VASP, 4 runs (1 to 6 atoms): 6 to 126 s each on 16 vCPUs (AMD EPYC).", "PBEsol bands of a bulk crystal, in VASP (6 atoms): 163 s on 32 vCPUs (AMD EPYC).", "RPBE relaxation of a bulk crystal, in VASP, 4 runs (1 to 6 atoms): 6 to 134 s each on 16 vCPUs (AMD EPYC).", "RPBE bands of a bulk crystal, in VASP (6 atoms): 176 s on 32 vCPUs (Intel Xeon).", "PBEsol relaxation of a film, in VASP, 10 runs (26 to 27 atoms): 172 to 2,234 s each on 32 vCPUs (AMD EPYC, Intel Xeon).", "r²SCAN relaxation of a film, in VASP, 3 runs (26 to 27 atoms): 836 to 6,792 s each on 32 vCPUs (AMD EPYC, Intel Xeon).", "r²SCAN single point of a film, in VASP, 7 runs (26 to 27 atoms): 450 to 4,857 s each on 32 vCPUs (AMD EPYC, Intel Xeon).", "r²SCAN bands of a film, in VASP, 2 runs (26 to 27 atoms): 2,408 to 4,080 s each on 32 vCPUs (AMD EPYC).", "r²SCAN single point of a bulk crystal, in VASP, 2 runs (1 to 6 atoms): 20 to 382 s each on 16 vCPUs (AMD EPYC).", "PBEsol bands of a film, in VASP, 2 runs (26 to 27 atoms): 1,050 to 1,432 s each on 32 vCPUs (AMD EPYC, Intel Xeon).", "PBEsol single point of a bulk crystal, in VASP, 2 runs (1 to 6 atoms): 5 to 424 s each on 16 vCPUs (AMD EPYC).", "RPBE bands of a film, in VASP, 2 runs (26 to 27 atoms): 1,245 to 1,549 s each on 32 vCPUs (AMD EPYC).", "RPBE single point of a bulk crystal, in VASP, 2 runs (1 to 6 atoms): 37 to 441 s each on 16 vCPUs (AMD EPYC).", "PBEsol relaxation of a film, in VASP, which ended unfinished (27 atoms): 4,661 s on 32 vCPUs (AMD EPYC).", "r²SCAN relaxation of a molecule, in VASP, 2 runs (2 atoms): 24 to 63 s each on 16 vCPUs (AMD EPYC).", "r²SCAN single point of a molecule, in VASP (2 atoms): 34 s on 16 vCPUs (AMD EPYC).", "PBEsol single point of a film, in VASP (26 atoms): 491 s on 32 vCPUs (Intel Xeon).", "PBEsol relaxation of a molecule, in VASP, 2 runs (2 atoms): 14 to 30 s each on 16 vCPUs (AMD EPYC).", "PBEsol single point of a molecule, in VASP (2 atoms): 14 s on 16 vCPUs (AMD EPYC).", "RPBE single point of a film, in VASP (26 atoms): 606 s on 32 vCPUs (AMD EPYC).", "RPBE relaxation of a molecule, in VASP, 2 runs (2 atoms): 17 to 28 s each on 16 vCPUs (AMD EPYC).", "RPBE single point of a molecule, in VASP (2 atoms): 13 s on 16 vCPUs (AMD EPYC)."]}